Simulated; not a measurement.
{"material": "Hf0.5Zr0.5O2 with Sr on 3.12% of the cation sites and compensating vacancies on 1.56% of the O sites, as a (111) film at +3% biaxial strain", "series": ["Hf0.5Zr0.5O2 with 1 Sr on cation sites and 1 anion vacancy, in a cell of 32 formula units, as a (111) film: the strain changes", "Fluorite oxides with 1 Sr on cation sites and 1 anion vacancy, in a cell of 32 formula units, as a (111) film at +3% strain: the host changes", "Hf0.5Zr0.5O2 with 1 X on cation sites and 1 anion vacancy, in a cell of 32 formula units, as a (111) film at +3% strain: the element X changes"], "method": "Plane-wave PAW DFT in our DFT code, with static nuclei, in a neutral periodic cell of 32 formula units, Zr16Hf15SrO63. Structures were searched with the learned potential PET-MAD, which also proposed the steps, and relaxed on r²SCAN+rVV10's forces at the k-point (¼, ¼, ¼). Values in r²SCAN, PBEsol and LDA are each relaxed again in that functional, on its own lattice, and HSE06's are single points on the r²SCAN+rVV10 structures. Energies, gaps and charges are taken on four k-points that include Γ, after a search for lower electronic states, which also tries spin in the main method, and in the others if the gap is narrow. A gap is between the last filled and the first empty level there, a defect's included. The smooth cutoff is centred at 570 eV, or 510 eV in HSE06. The film is a bulk cell with no surfaces, whose plane is held at this strain from the same composition's stress-free polar phase (positive is tensile). It can stretch and shear out of that plane. The polar phase's long axis is a, its polar and spacer layers alternate along b, and its polar axis is c. Space groups are those of the pure oxides. The starting state was tested for a plateau by relaxing its atoms further, towards 0.001 eV/Å, and then its cell if they moved, and any fall of over 0.5 meV per formula unit was kept. The reversed states and any minimum on a route weren't tested so. The cations are in one fixed quasi-random arrangement. Coordinations are Hoppe's effective ones, with their weighted bond lengths. The dopants' and vacancies' sites aren't searched again in the reversed state, so it can differ in energy. Uniform reversal is a climbing elastic band on which the rows of anions along c are held in step, as is the ions' net shift along a and b. The atoms are otherwise free. A barrier is its top over the starting state. That top wasn't tested for a second unstable direction, so a lower way may lie beside it. The polarisation is half the charge that a reversal moves along c, by Berry phases. Those phases, and the images' and the reversed state's energies, are at (¼, ¼, ¼). The steepest slope is the field along c at which the band's own path would run downhill throughout. Nothing is relaxed in a field, so it only estimates the intrinsic coercive field. Real films switch by nuclei and moving walls, at lower fields. The free path holds no atoms, and its barrier depends on the cell's size. It was searched with PET-MAD, on which its way between the saddles rests. The other methods have only the saddle that is highest in the main one.", "known_errors": ["The checks against measurements give mean differences, for r²SCAN+rVV10 unless another method is named. Our marks were set beforehand. A value's is in brackets, and changes between compositions or stresses have to be within 50% of their size, with 80% going the right way.", "The polarisation by the tetragonal route, against spontaneous ones inferred from Y-doped HfO2 films: 12% off on 3 values (mark 20%). This met our marks.", "That polarisation, against √3 times the remanent one of (111) HfO2 films with Ce, Y or Zr: 2.1 times as large on 5 values (mark 20%); the changes are 46% off; 2 of 2 go the right way. This missed our marks. A remanent value counts only the part of a film that is polar and switches.", "The steepest slope of a uniform reversal's energy against its polarisation, on the route where it's least, against the coercive fields along c of (111) HfO2 films with Ce, Y or Zr: 7.7 times as large on 5 values (mark 50%). This missed our marks. Films switch by nuclei and moving walls.", "Barriers have no measured values. Other dopants weren't checked, nor the effects of vacancies or strain.", "VASP's r²SCAN+rVV10 differs by 4% on 22 barriers (of 74 meV per formula unit on average).", "In undoped crystals, on 24 barriers (of 106 meV per formula unit on average), the differences from the RPA are 5% for r²SCAN+rVV10, 7% for r²SCAN, 5% for PBEsol, 9% for LDA and 12% for HSE06.", "The free path is searched twice, the second time harder, and the lower sound one is kept. ", "Our DFT code warns that the Berry phases' mesh is coarse, but 2×2×4 k-points changed 15 polarisations by 0.3% at most.", "Another quasi-random arrangement of the dopants changed 48 uniform barriers by 11% on average, and 37 meV per formula unit at most."], "doubts": ["Some of these results are doubtful; see the notes after them."], "starting_state": {"r²SCAN+rVV10": {"a_b_c_A": [5.326, 5.112, 5.135], "angles_deg": [92.1, 92.2, 92.0], "volume_per_cation_site_A3": 34.88, "by_element": {"Sr": {"coordination": 6.3, "bond_A": 2.463, "bader_charge_e": 1.6}, "Hf": {"coordination": 6.5, "bond_A": 2.137, "bader_charge_e": 2.73}, "Zr": {"coordination": 6.3, "bond_A": 2.15, "bader_charge_e": 2.69}, "O": {"coordination": 3.2, "bond_A": 2.147, "bader_charge_e": -1.36}}, "mean_anion_shifts_from_fluorite_A": {"tetragonal_along_a": 0.362, "polar_along_c": 0.239, "antipolar_along_c": 0.242}, "mean_stress_in_the_plane_GPa": 8.3}, "gap_eV": {"r²SCAN+rVV10": 4.05, "HSE06": 5.17}}, "uniform_reversal": {"by the tetragonal structure": {"motion": "The threefold oxygens go back through their fluorite sites, and the same layers end polar.", "no_band_to_a_reversed_state": "In r²SCAN+rVV10 the reversed state relaxed to a structure nearer to the tetragonal phase. It ended 0.30 Å rms from the pure tetragonal phase, with 0 atoms over 0.7 Å from its sites, and 40% of the way to the polar phase."}, "with the layers changing roles": {"motion": "The spacer layers turn polar as the polar ones turn into spacers. Halfway is the Pbcn structure, or the tetragonal one where the antipolar shift vanishes.", "barrier_meV_per_formula_unit": {"r²SCAN+rVV10": 54.7, "r²SCAN": 33.1, "PBEsol": 54.8, "HSE06": 23.5}, "HSE06_along_the_band": {"about": "The r²SCAN+rVV10 top is image 7, where the start is 0. HSE06 was run on each inner image whose r²SCAN+rVV10 energy over the start is positive and exceeds 80% of HSE06's at that top, and its highest counts as its top. Its own path wasn't relaxed.", "energy_by_image_meV_per_formula_unit": {"2": 8.8, "3": 15.0, "4": 15.5, "5": 14.5, "6": 15.0, "7": 19.9, "8": 23.5, "9": 23.2, "10": 16.5}}, "polarisation_uC_per_cm2": {"r²SCAN+rVV10": 40.5, "r²SCAN": 37.4, "PBEsol": 41.3, "LDA": 43.9}, "steepest_slope_as_a_field_there_and_back_MV_per_cm": {"r²SCAN+rVV10": [10.9, 10.3], "r²SCAN": [7.6, 7.5], "PBEsol": [10.9, 10.4]}, "reversed_state's_energy_meV_per_formula_unit": {"r²SCAN+rVV10": 7.3, "r²SCAN": 6.2, "PBEsol": 7.1, "LDA": 8.8}, "no_field": "In LDA the band takes another way, or is too irregular for one.", "antipolar_shift_near_halfway_A": {"r²SCAN+rVV10": 0.31, "r²SCAN": 0.34, "PBEsol": 0.3, "LDA": 0.03}, "r²SCAN+rVV10": {"polarisation_normal_to_the_film_uC_per_cm2": 22.8, "anions'_mean_travel_against_the_cations_A": 0.459, "effective_charge_of_an_anion_over_that_travel_e": -1.95, "images": {"charge_switched_uC_per_cm2": [0.0, 6.7, 13.8, 20.9, 27.5, 33.8, 40.2, 46.4, 52.2, 58.7, 66.0, 73.7, 81.1], "energy_meV_per_formula_unit": [0.0, 6.5, 22.0, 36.9, 45.4, 50.3, 53.2, 54.8, 53.0, 45.3, 30.5, 14.4, 7.3], "largest_force_left_eV_per_A": 0.03}}, "top": {"r²SCAN+rVV10": {"a_b_c_A": [5.496, 5.081, 5.188], "angles_deg": [91.9, 89.7, 90.4], "volume_per_cation_site_A3": 36.2, "by_element": {"Sr": {"coordination": 6.1, "bond_A": 2.458, "bader_charge_e": 1.61}, "Hf": {"coordination": 5.7, "bond_A": 2.089, "bader_charge_e": 2.73}, "Zr": {"coordination": 5.6, "bond_A": 2.106, "bader_charge_e": 2.69}, "O": {"coordination": 2.8, "bond_A": 2.101, "bader_charge_e": -1.36}}, "mean_anion_shifts_from_fluorite_A": {"tetragonal_along_a": 0.466, "polar_along_c": -0.026, "antipolar_along_c": 0.294}, "mean_stress_in_the_plane_GPa": 4.1}, "gap_eV": {"r²SCAN+rVV10": 4.19, "HSE06": 5.31}}}, "across the cation planes": {"motion": "The threefold oxygens go on through a plane of cations, by the Pbcm structure. That moves charge the opposite way to the other two routes.", "barrier_meV_per_formula_unit": {"r²SCAN+rVV10": 161.3, "PBEsol": 158.2, "LDA": 161.5, "HSE06": 184.6}, "polarisation_uC_per_cm2": {"r²SCAN+rVV10": 73.1, "PBEsol": 73.0, "LDA": 72.0}, "steepest_slope_as_a_field_there_and_back_MV_per_cm": {"r²SCAN+rVV10": [17.9, 16.0], "PBEsol": [18.0, 16.2], "LDA": [19.9, 17.6]}, "reversed_state's_energy_meV_per_formula_unit": {"r²SCAN+rVV10": -1.3, "PBEsol": -2.4, "LDA": -0.7}, "r²SCAN+rVV10": {"polarisation_normal_to_the_film_uC_per_cm2": 41.0, "anions'_mean_travel_against_the_cations_A": 0.798, "effective_charge_of_an_anion_over_that_travel_e": -2.03, "images": {"charge_switched_uC_per_cm2": [0.0, 9.0, 20.8, 34.9, 51.4, 70.2, 90.7, 109.3, 124.5, 136.7, 146.2], "energy_meV_per_formula_unit": [0.0, 9.6, 47.6, 101.0, 144.8, 160.8, 141.8, 94.9, 43.0, 7.8, -1.3], "largest_force_left_eV_per_A": 0.06}}, "top": {"r²SCAN+rVV10": {"a_b_c_A": [5.36, 5.048, 5.102], "angles_deg": [93.3, 92.2, 92.3], "volume_per_cation_site_A3": 34.4, "by_element": {"Sr": {"coordination": 6.8, "bond_A": 2.488, "bader_charge_e": 1.59}, "Hf": {"coordination": 6.1, "bond_A": 2.134, "bader_charge_e": 2.72}, "Zr": {"coordination": 5.9, "bond_A": 2.135, "bader_charge_e": 2.67}, "O": {"coordination": 3.1, "bond_A": 2.128, "bader_charge_e": -1.35}}, "mean_anion_shifts_from_fluorite_A": {"tetragonal_along_a": 0.344, "polar_along_c": 0.619, "antipolar_along_c": 0.616}, "mean_stress_in_the_plane_GPa": 9.4}, "gap_eV": {"r²SCAN+rVV10": 3.9, "HSE06": 4.95}}}}, "easiest_uniform_route": {"r²SCAN+rVV10": "with the layers changing roles", "PBEsol": "with the layers changing roles", "HSE06": "with the layers changing roles"}, "lowest_free_path_found": {"search": "PET-MAD relaxed 8 paths, towards 2 reversed states. The one that was kept, by its r²SCAN+rVV10 top, began as the route with the layers changing roles, taken as a moving front. It has 1 high summit in PET-MAD, of which r²SCAN+rVV10 refined 1.", "barrier_meV_per_formula_unit": {"r²SCAN+rVV10": 11.1, "r²SCAN": 9.0, "PBEsol": 8.2, "HSE06": 10.3}, "r²SCAN+rVV10": {"barrier_eV_per_cell": 0.36, "barrier_over_the_lowest_uniform_one": 0.2, "rows_of_oxygen_at_the_top": {"under a fifth of the way": 6, "on their way": 8, "over four fifths of the way": 2}}, "top": {"r²SCAN+rVV10": {"a_b_c_A": [5.27, 5.136, 5.111], "angles_deg": [92.1, 93.1, 92.4], "volume_per_cation_site_A3": 34.48, "by_element": {"Sr": {"coordination": 6.9, "bond_A": 2.461, "bader_charge_e": 1.59}, "Hf": {"coordination": 6.3, "bond_A": 2.123, "bader_charge_e": 2.73}, "Zr": {"coordination": 6.2, "bond_A": 2.139, "bader_charge_e": 2.69}, "O": {"coordination": 3.2, "bond_A": 2.136, "bader_charge_e": -1.36}}, "mean_anion_shifts_from_fluorite_A": {"tetragonal_along_a": 0.318, "polar_along_c": 0.085, "antipolar_along_c": 0.102}, "mean_stress_in_the_plane_GPa": 3.9}, "gap_eV": {"r²SCAN+rVV10": 4.44, "HSE06": 5.58}}}, "changes": {"from": "Hf0.5Zr0.5O2 with Sr on 3.12% of the cation sites and compensating vacancies on 1.56% of the O sites, as a (111) film at 0% biaxial strain", "the barrier to uniform reversal with the layers changing roles, in meV per formula unit": "Not compared, as the two cases' bands pass by different structures halfway.", "the barrier to uniform reversal across the cation planes, in meV per formula unit": {"r²SCAN+rVV10": 14.0, "PBEsol": 9.3, "LDA": 13.3, "HSE06": 10.8, "methods_agree_on_the_sign": "yes among these, but there is no value in r²SCAN"}, "the barrier on the lowest free path found, in meV per formula unit": {"r²SCAN+rVV10": -36.2, "r²SCAN": -37.9, "PBEsol": -36.0, "HSE06": -33.7, "methods_agree_on_the_sign": "yes among these, but there is no value in LDA", "note": "The two paths lead to different reversed states, by different routes, which the methods can rank differently."}, "the polarisation that reverses across the cation planes, in μC/cm²": {"r²SCAN+rVV10": 7.9, "PBEsol": 7.9, "LDA": 6.9, "methods_agree_on_the_sign": "yes among these, but there is no value in r²SCAN"}}, "r²SCAN+rVV10_structure_at_the_top_with_the_layers_changing_roles": {"cell_A": [[10.989, -0.235, -0.107], [0.15, 10.159, -0.107], [0.15, -0.235, 10.372]], "fractional_positions": {"Sr": "0.9983 0.9864 0.0064", "Hf": "0.0344 0.0062 0.5148; 0.9790 0.2549 0.7685; 0.0333 0.4942 0.5107; 0.9767 0.7541 0.2711; 0.2803 0.2526 0.5147; 0.2735 0.7585 0.5186; 0.4758 0.2443 0.2630; 0.4790 0.2536 0.7696; 0.5229 0.4942 0.0220; 0.5247 0.4960 0.5226; 0.4796 0.7439 0.2643; 0.7252 0.0045 0.7658; 0.7708 0.2572 0.0209; 0.7770 0.2540 0.5224; 0.7541 0.7436 0.0320", "Zr": "0.9775 0.2494 0.2641; 0.0159 0.4985 0.0264; 0.9994 0.7301 0.7402; 0.2255 0.9985 0.2564; 0.2262 0.0015 0.7662; 0.2651 0.2462 0.0158; 0.2316 0.5029 0.2599; 0.2257 0.4958 0.7738; 0.2666 0.7538 0.0182; 0.5251 0.9964 0.0179; 0.5250 0.9981 0.5173; 0.4804 0.7447 0.7628; 0.7282 0.0078 0.2624; 0.7260 0.4988 0.2787; 0.7312 0.5089 0.7727; 0.7697 0.7628 0.5263", "O": "0.1654 0.1169 0.1132; 0.0758 0.1107 0.3546; 0.1829 0.1105 0.5997; 0.0878 0.1217 0.8409; 0.0842 0.3833 0.1704; 0.1749 0.3874 0.4196; 0.0843 0.3836 0.6657; 0.1623 0.3798 0.9185; 0.1707 0.6070 0.1062; 0.0760 0.6140 0.3600; 0.1584 0.6292 0.6252; 0.0739 0.6054 0.8656; 0.0999 0.8592 0.1733; 0.1765 0.8897 0.4200; 0.0903 0.8827 0.6593; 0.1662 0.8659 0.8996; 0.4156 0.1303 0.1097; 0.3299 0.1370 0.3588; 0.4284 0.1445 0.6086; 0.3344 0.1373 0.8608; 0.3346 0.3616 0.1686; 0.4225 0.3658 0.4179; 0.3363 0.3695 0.6697; 0.4136 0.3718 0.9179; 0.4124 0.6259 0.1172; 0.3250 0.6430 0.3616; 0.4133 0.6327 0.6103; 0.3298 0.6378 0.8611; 0.3460 0.8697 0.1633; 0.4246 0.8613 0.4180; 0.3463 0.8749 0.6632; 0.4237 0.8643 0.9145; 0.6627 0.1194 0.1128; 0.5748 0.1085 0.3577; 0.6761 0.1146 0.6093; 0.5788 0.1117 0.8588; 0.5847 0.3762 0.1671; 0.6695 0.3832 0.4262; 0.5841 0.3879 0.6748; 0.6662 0.3883 0.9180; 0.6600 0.6110 0.1256; 0.5728 0.6102 0.3679; 0.6664 0.6199 0.6205; 0.5847 0.6244 0.8784; 0.5931 0.8690 0.1594; 0.6752 0.8894 0.4169; 0.5956 0.8771 0.6645; 0.6913 0.8956 0.9258; 0.9001 0.1523 0.1192; 0.8265 0.1430 0.3624; 0.9274 0.1451 0.6049; 0.8331 0.1375 0.8617; 0.8369 0.3877 0.1622; 0.9158 0.3732 0.4184; 0.8322 0.3708 0.6752; 0.9114 0.3717 0.9181; 0.9142 0.6463 0.1103; 0.8206 0.6490 0.3627; 0.9151 0.6264 0.6037; 0.8342 0.6617 0.8664; 0.8389 0.8731 0.1628; 0.9225 0.8686 0.4287; 0.8465 0.8665 0.6901"}}, "notes_on_the_results": {"doubts": ["In LDA the band with the layers changing roles settled on another way than in r²SCAN+rVV10, so its top (24.7 meV per formula unit) isn't counted as this route's barrier.", "In r²SCAN, the reversed state of the route across the cation planes distorted past our own limits for counting it as that phase, or changed its variant. It ended 0.34 Å rms from the pure polar phase, with 7 atoms over 0.7 Å from its sites, and 43% of the way to the monoclinic phase.", "The structure found as the free path's top lies no higher than an end of its path in LDA (5.9 meV per formula unit), so it's no top there, and isn't given as a barrier.", "The free path's top lies at 1.32 eV a cell in PET-MAD and 0.35 in r²SCAN+rVV10, where an atom has moved 0.60 Å from the path. So the search is a poor guide here, and it wasn't tested that this saddle still joins the two states."]}, "run_times": ["tighter r²SCAN+rVV10 relaxations of the phases in our DFT code, 6 runs (95 atoms): 64 to 129 s each on 8 vCPUs (AMD EPYC 9755, Intel Xeon).", "one route's r²SCAN+rVV10 relaxations and elastic bands in our DFT code, with starts and steps from PET-MAD, 3 runs (95 atoms): 465 to 1,024 s each on 8 vCPUs (AMD EPYC 9755).", "a search for paths with PET-MAD, and its r²SCAN+rVV10 saddles in our DFT code, 2 runs (95 atoms): 884 to 1,296 s each on 16 vCPUs (AMD EPYC 9755, Intel Xeon Platinum 8488C).", "r²SCAN+rVV10 single points in our DFT code, with a search for lower electronic states and Bader charges (95 atoms): 1,560 s on 8 vCPUs (AMD EPYC 9755).", "the phases, bands and saddle relaxed again in r²SCAN, in our DFT code, with steps from PET-MAD (95 atoms): 1,600 s on 8 vCPUs (AMD EPYC 9755).", "tighter r²SCAN relaxations of the phases in our DFT code (95 atoms): 417 s on 8 vCPUs (AMD EPYC 9755).", "r²SCAN single points in our DFT code, with a search for lower electronic states (95 atoms): 798 s on 8 vCPUs (AMD EPYC 9755).", "the phases, bands and saddle relaxed again in PBEsol, in our DFT code, with steps from PET-MAD (95 atoms): 1,098 s on 8 vCPUs (AMD EPYC 9755).", "tighter PBEsol relaxations of the phases in our DFT code (95 atoms): 350 s on 8 vCPUs (AMD EPYC 9755).", "PBEsol single points in our DFT code, with a search for lower electronic states (95 atoms): 203 s on 8 vCPUs (AMD EPYC 9755).", "the phases, bands and saddle relaxed again in LDA, in our DFT code, with steps from PET-MAD (95 atoms): 2,169 s on 8 vCPUs (AMD EPYC 9755).", "tighter LDA relaxations of the phases in our DFT code (95 atoms): 203 s on 8 vCPUs (AMD EPYC 9755).", "LDA single points in our DFT code, with a search for lower electronic states (95 atoms): 195 s on 8 vCPUs (AMD EPYC 9755).", "HSE06 single points in our DFT code, with a search for lower electronic states, 2 runs (95 atoms): 68 to 78 s each on one H100.", "r²SCAN+rVV10 single points in our DFT code, with a search for lower electronic states and Berry phases (95 atoms): 1,434 s on 8 vCPUs (AMD EPYC 9755).", "r²SCAN single points in our DFT code, with a search for lower electronic states and Berry phases (95 atoms): 767 s on 8 vCPUs (AMD EPYC 9755).", "PBEsol single points in our DFT code, with a search for lower electronic states and Berry phases (95 atoms): 465 s on 8 vCPUs (AMD EPYC 9755).", "LDA single points in our DFT code, with a search for lower electronic states and Berry phases (95 atoms): 301 s on 8 vCPUs (AMD EPYC 9755)."]}